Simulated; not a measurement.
{"formula": "Eu2Os3B5", "space_group": "C2", "property": "Mössbauer parameters", "of": {"nucleus": "189Os"}, "method": {"name": "r²SCAN", "program": "dft", "known_error": "These runs use the DFT code's usual PAW data, as the ground state did."}, "notes": ["The parameters are for atoms at rest. Velocities are for the γ ray of 36.2 keV. The coupling is eQVzz, for the ground level's tabulated quadrupole moment Q of +860 mb (Stone, IAEA, INDC(NDS)-0833, 2021). A site's number counts its element's sites in the structure's order.", "The hyperfine field rests on the calculated magnetic order, leaves out its orbital and dipolar parts, which can be as large, and isn't given as a value. It has hardly been tested at this nucleus, and may be several times off.", "The isomer shift is against a source of ¹⁸⁹Ir, from the density at the nucleus by a straight line that is fitted to the measured shifts of 5 sites. So few sites, none of them in an alloy, make the known error itself unsure, and three of them are complex ions, which we calculated in salts of our own choice. We haven't compared this nucleus's calculated couplings with measured ones.", "Spin–orbit coupling is left out, which can move the gradients at and beside Eu and Os. In our tests it moved some heavy elements' by next to nothing, and Bi's in Bi₂Se₃ by over half.", "The gradients are those of the magnetic state, whose order, uneven filling of the orbitals or slight distortion can give a site a gradient or an asymmetry that the structure's symmetry forbids.", "The remaining notes are on the crystal's structure and ground state.", "r²SCAN puts Eu's filled 4f levels too high, which narrows the gap of a compound of divalent Eu or closes it, and its volume can be 5% too small. It also binds trivalent Eu too weakly, by about 0.6 eV for each Eu atom beyond its usual error, in our test against measurement.", "r²SCAN can choose the wrong magnetic order in a metal."], "values": {"sites": {"Os1": {"isomer_shift_mm_per_s": -0.28, "quadrupole_coupling_mm_per_s": 27.26, "Vzz_1e21_V_per_m2": 38.3, "asymmetry": 0.54, "Vzz_axis": "along a", "contact_hyperfine_field_T": null}, "Os2": {"isomer_shift_mm_per_s": -0.71, "quadrupole_coupling_mm_per_s": -9.5, "Vzz_1e21_V_per_m2": -13.3, "asymmetry": 0.63, "Vzz_axis": "towards a neighbouring B", "contact_hyperfine_field_T": null}}, "mean_isomer_shift_mm_per_s": -0.57}, "structure": {"cell": {"a": 10.685, "b": 4.059, "c": 8.054, "beta": 125.23}, "sites": [["Eu", "4c", 0.165, 0, 0.7648], ["Os", "2a", 0, 0.2157, 0], ["Os", "4c", 0.1326, 0.4848, 0.4042], ["B", "2b", 0, 0.4946, 0.5], ["B", "4c", 0.0259, 0.7223, 0.12], ["B", "4c", 0.1456, 0.0011, 0.3129]], "relaxed_in": "r²SCAN", "starting_structure": "a measured one from the Crystallography Open Database"}, "ground_state": {"method": "r²SCAN", "program": "dft", "energy_above_hull_meV_per_atom": 0, "magnetic_order": "antiferromagnetic"}, "notes_on_the_results": {"notes": ["At Os1 the calculation gives a contact hyperfine field of size 18.3 T.", "At Os2 the calculation gives a contact hyperfine field of size 3.3 T.", "By Löwdin's projections in the DFT code, Os1's d orbitals hold 6.89 electrons, and dxy + dx²−y² − (dxz + dyz)/2 − dz² is −0.51, with z along the axis of Vzz; Os2's d orbitals hold 6.80 electrons, and dxy + dx²−y² − (dxz + dyz)/2 − dz² is +0.09, with z along the axis of Vzz. These counts move charge from anions to cations, so they compare only between sites with like neighbours, and to about 0.03 electron. A positive imbalance makes Vzz more positive, but uneven p orbitals, which aren't counted, often outweigh it.", "The remaining notes are on the crystal's structure and ground state.", "Spin–orbit coupling takes the ground state's density of states at the Fermi level from 0.57 to 0.70 per eV per atom."]}, "run_times": {"this_property": ["r²SCAN single point with electric field gradients (20 atoms, 768 k-points, spin-polarised): 2.3 min on 16 vCPUs (Intel Xeon).", "r²SCAN single point with electric field gradients on a coarser k-mesh as a check (20 atoms, 288 k-points, spin-polarised): 4.2 min on 16 vCPUs (Intel Xeon).", "r²SCAN single point (20 atoms, 288 k-points, spin-polarised): 74 s on 16 vCPUs (AMD EPYC).", "Together these used 2.0 vCPU-hours."]}}